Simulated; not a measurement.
{"formula": "Ba3Pd4In7", "space_group": "C2/m", "property": "Bader charges", "method": {"name": "r²SCAN, with Bader's analysis of the density", "program": "our DFT code", "known_error": "In our tests on over 100 crystals, our DFT code's and VASP's mean charges of an element differed by 0.01 e in the median, and by about 0.3 e at most, in perchlorates, where our DFT code's match a calculation with all the electrons."}, "notes": ["Sites are numbered by element in the order of the structure's list, and are given only where an element's atoms differ by 0.05 e or more.", "A Bader charge is not an oxidation state: in a salt it's usually smaller, and in an alloy it also counts how the atoms share the space.", "Our own script averages the atoms' charges, and gives any maximum of the density on a bond between two like atoms of a non-metal or metalloid to those atoms.", "Electrons between the atoms, as in an electride, count as an atom's unless the density has a maximum there."], "values": {"mean_charges_e": {"Ba": 1.2, "Pd": -0.93, "In": 0.02}, "charges_of_unlike_sites_e": {"Ba1": 1.28, "Ba2": 1.16, "Pd1": -0.89, "Pd2": -0.98, "In1": -0.23, "In2": 0.08, "In3": 0.07, "In4": 0.04}, "mean_basin_volumes_Å3": {"Ba": 26.1, "Pd": 25.5, "In": 24.9}}, "structure": {"cell": {"a": 17.314, "b": 4.698, "c": 10.383, "beta": 122.83}, "sites": [["Ba", "2a", 0, 0, 0], ["Ba", "4i", 0.3068, 0, 0.2996], ["Pd", "4i", 0.1187, 0, 0.8422], ["Pd", "4i", 0.3386, 0, 0.7128], ["In", "2c", 0, 0, 0.5], ["In", "4i", 0.1573, 0, 0.4267], ["In", "4i", 0.3198, 0, 0.9742], ["In", "4i", 0.4963, 0, 0.7108]], "relaxed_in": "r²SCAN", "starting_structure": "a calculated one from the Alexandria database"}, "ground_state": {"method": "r²SCAN", "program": "our DFT code", "energy_above_hull_meV_per_atom": 54, "magnetic_order": "none"}, "run_times": {"this_property": ["Our DFT code, r²SCAN single point with Bader charges (14 atoms, 288 k-points): 22 s on 16 vCPUs (AMD EPYC)."]}}